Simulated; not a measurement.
{"formula": "YTiCo4", "space_group": "F-43m", "property": "magnetocrystalline anisotropy and orbital moments", "method": {"name": "r²SCAN with spin–orbit coupling, by second variation with a local stand-in for r²SCAN's exchange–correlation kernel in the spins' response", "program": "dft", "known_error": "We haven't tested its orbital moments against measurements."}, "notes": ["Orbital moments are means over a site's atoms, within atomic spheres, in second variation, and positive where parallel to the atom's spin.", "The finest k-mesh has 432 points, with 58 empty bands and a smearing of 0.1 eV.", "The remaining notes are on the crystal's structure and ground state.", "r²SCAN puts the magnetic metals Cr, Fe and Co too low in energy beside many of their compounds, so one that has been made can seem unstable, most of all where that element is among its competing phases.", "r²SCAN can give a metal moments that are too large, or that the real one lacks, and can choose the wrong order."], "values": {"anisotropy_constant_MJ_per_m3": null, "spin_magnetisation_T": 0.49, "orbital_moments_μB": {"spins along a": {"Y": -0.009, "Ti": -0.032, "Co": 0.075}}}, "structure": {"cell": {"a": 6.949}, "sites": [["Y", "4a", 0, 0, 0], ["Ti", "4c", 0.25, 0.25, 0.25], ["Co", "16e", 0.6248, 0.6248, 0.6248]], "relaxed_in": "r²SCAN", "starting_structure": "a calculated one from the Alexandria database"}, "ground_state": {"method": "r²SCAN", "program": "dft", "energy_above_hull_meV_per_atom": 132, "magnetic_order": "ferrimagnetic"}, "notes_on_the_results": {"notes": ["In the calculated order, spins are parallel out to 2.46 Å, and opposed in all of the Co–Ti pairs at 2.88 Å. The real crystal's pattern can be another.", "Spin–orbit coupling is added to the collinear state by second variation. In r²SCAN the spin moments within atomic spheres are Y −0.28, Ti −1.13, Co 1.51 μB.", "The crystal and its order are cubic, so to second order in the coupling no direction is favoured. The fourth-order constant that is left isn't calculated. In a metal it is usually some hundredths of a MJ/m³, but can be much more where an atom has a large orbital moment."]}, "run_times": {"this_property": ["r²SCAN single point with force-theorem magnetic anisotropy (6 atoms, 432 k-points, spin-polarised): 40 s on 4 vCPUs (Intel Xeon)."]}}